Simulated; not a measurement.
{"formula": "Ba4CaF10", "space_group": "I4/m", "property": "orbital make-up of the electronic states", "method": {"name": "r²SCAN, with Löwdin's projections of the states", "program": "our DFT code", "known_error": "In our tests on 61 crystals, our DFT code and VASP agreed within 0.05 eV on a centre and 1 point on a share nine times in ten, but another choice of orbitals often changes a share by 10 to 60% of itself, and typically moves a centre by 0.1 eV, or by 0.3 for an early metal's d and 0.7 for a metal's p."}, "notes": ["Our DFT code projects the states on free atoms' orbitals, made orthogonal by Löwdin's method, and our own script averages over energy, so counts and shares are approximate.", "A shell's centre is the mean energy of the middle 80% of its filled states, over all its element's atoms, and its marks are the means around their 10% and 90% points. Its count includes its share of the bonds, so a formally empty shell has one too.", "What a shell has below the lowest energy that is counted, as in the 2s bands of N, O and F, is left out, so its count can be short.", "Energies are from the valence-band top, and states are counted down to −12 eV, or −17 for Ba 5p. A shell may have gaps between its marks, so its centre is a mean and needn't be a level. Weight in a distant band can pull a mark far out, and the centre too.", "The shares of the highest filled and the lowest empty state are means over any states that are degenerate with them. Those within 0.3 eV can differ, since a flatter band nearby can outweigh that state.", "The rest of the states lies in shells that aren't named, such as most elements' outer s, or in no orbital, as between the atoms. At the lowest empty state it is so large that the named shells are a poor description. Most metals' empty p shells aren't projected on, so their neighbours' counts and shares take in part of that weight.", "The empty d shells of Ba and Ca are projected on for the shares, and not for the counts.", "The d shells of Ba and Ca are wide enough to take in part of the neighbours' states, so their weight in the filled states can be too high.", "These states are calculated without spin–orbit coupling, which would split Ba 5p.", "The remaining notes are on the crystal's structure and ground state.", "The gap of a halide in r²SCAN is typically 25 to 35% too narrow, by our tests."], "structure": {"cell": {"a": 9.548, "c": 6.061}, "sites": [["Ba", "8h", 0.2044, 0.3981, 0], ["Ca", "2a", 0, 0, 0], ["F", "4d", 0, 0.5, 0.25], ["F", "16i", 0.0938, 0.1874, 0.2326]], "relaxed_in": "r²SCAN", "starting_structure": "a calculated one from the Alexandria database"}, "values": {"filled_shells": {"Ba 5p": {"electrons_per_atom": 5.9, "centre_eV": -8.13, "lower_mark_eV": -8.3, "upper_mark_eV": -6.6}, "F 2p": {"electrons_per_atom": 5.8, "centre_eV": -0.74, "lower_mark_eV": -1.5, "upper_mark_eV": -0.1}}, "shares_within_0.3_eV_of_the_valence_band_top_percent": {"F 2p": 95, "Ba 5d": 1, "the rest": 4}, "shares_within_0.3_eV_of_the_conduction_band_bottom_percent": {"Ba 5d": 53, "F 2p": 8, "Ca 3d": 1, "the rest": 39}, "shares_of_the_highest_filled_state_percent": {"F 2p": 96, "the rest": 4}, "shares_of_the_lowest_empty_state_percent": {"Ba 5d": 4, "the rest": 96}}, "ground_state": {"method": "r²SCAN", "program": "our DFT code", "energy_above_hull_meV_per_atom": 31, "magnetic_order": "none"}, "notes_on_the_results": {"notes": ["The highest energy at which Ba 5p holds most of the states is −7.85 eV, and the next band begins 6.05 eV above that."]}, "run_times": {"this_property": ["Our DFT code, r²SCAN single point with density of states, 2 runs (15 atoms, 5×5×5 k-mesh, 11×11×11 k-mesh for the density of states): 29 to 40 s each on 16 vCPUs (AMD EPYC).", "Of these, the runs added for the analysis of the shells (methods run: r²SCAN) used 11 vCPU-minutes.", "Of these, the runs added for the analysis of the band edges (methods run: r²SCAN) used 7.7 vCPU-minutes.", "A calculation may also rest on runs that weren't added for it."]}}